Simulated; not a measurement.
{"formula": "Sm2Cu(SO4)2(TeO3)2", "space_group": "P-1", "property": "orbital make-up of the electronic states", "method": {"name": "r²SCAN+U (U = 3 eV on Cu), with Löwdin's projections of the states", "program": "our DFT code", "known_error": "In our tests on eleven compounds of Cr to Ni, VASP's U, which acts on other orbitals than our DFT code's, gave the d states 1 to 9 points more of the valence edge, in one made the lowest empty state another band's, and moved the d states' centre up by up to 0.4 eV and the anion's p down by up to 0.6 in the five where those were compared, while another choice of orbitals often changes a share by 10 to 60% of itself."}, "notes": ["Our DFT code projects the states on free atoms' orbitals, made orthogonal by Löwdin's method, and our own script averages over energy, so counts and shares are approximate.", "A shell's centre is the mean energy of the middle 80% of its filled states, over all its element's atoms, and its marks are the means around their 10% and 90% points. Its count includes its share of the bonds, so a formally empty shell has one too.", "What a shell has below the lowest energy that is counted, as in the 2s bands of N, O and F, is left out, so its count can be short.", "Energies are from the valence-band top, and states are counted down to −12 eV, or −17 for Te 5s. A shell may have gaps between its marks, so its centre is a mean and needn't be a level. Weight in a distant band can pull a mark far out, and the centre too.", "The U lowers the filled states of the shell that it acts on and raises the empty ones, so these figures depend on its size.", "The shares of the highest filled and the lowest empty state are means over any states that are degenerate with them. Those within 0.3 eV can differ, since a flatter band nearby can outweigh that state.", "The rest of the states lies in shells that aren't named, such as most elements' outer s, or in no orbital, as between the atoms. Most metals' empty p shells aren't projected on, so their neighbours' counts and shares take in part of that weight.", "The d shell of Sm is wide enough to take in part of the neighbours' states, so its weight in the filled states can be too high.", "These states are calculated without spin–orbit coupling, which would split Te 5p.", "The remaining notes are on the crystal's structure and ground state.", "Sm is calculated as trivalent, with its 4f electrons held in the core, so their moment and levels are left out. Its PAW file is pslibrary's, regenerated with an added f projector that was set by agreement with VASP.", "Sm's empty 4f level may really lie below the conduction band, and narrow the gap.", "VASP's runs for spin–orbit coupling didn't start from the ground state's filling of the orbitals, and with a U they may have ended in others.", "In our tests on ten oxides and oxychlorides of divalent Cu, the gap in r²SCAN with a U missed measured ones by 0.4 eV on average, and was from 1.0 too narrow to 0.4 too wide.", "The ground state's values with spin–orbit coupling are our DFT code's without it, plus the changes that VASP finds in r²SCAN+U, since our DFT code can't add it with our PAW files that hold 4f electrons in the core.", "r²SCAN+U can choose the wrong magnetic order, or give one to a crystal that really has none."], "caution": "The crystal's structure or ground state is in some doubt; see the notes after the results.", "values": {"filled_shells": {"Sm 5d": {"electrons_per_atom": 1.1, "centre_eV": -3.51, "lower_mark_eV": -7.3, "upper_mark_eV": -1.1}, "Cu 3d": {"electrons_per_atom": 9.2, "centre_eV": -2.89, "lower_mark_eV": -5.2, "upper_mark_eV": -0.7}, "Te 5s": {"electrons_per_atom": 1.4, "centre_eV": -7.81, "lower_mark_eV": -9.7, "upper_mark_eV": -0.9}, "Te 5p": {"electrons_per_atom": 1.9, "centre_eV": -3.92, "lower_mark_eV": -5.7, "upper_mark_eV": -0.9}, "S 3p": {"electrons_per_atom": 1.2, "centre_eV": -6.47, "lower_mark_eV": -7.0, "upper_mark_eV": -4.3}, "O 2p": {"electrons_per_atom": 4.9, "centre_eV": -2.82, "lower_mark_eV": -6.6, "upper_mark_eV": -0.7}}, "shares_within_0.3_eV_of_the_valence_band_top_percent": {"O 2p": 70, "Cu 3d": 24, "Te 5p": 1, "Sm 5d": 1, "Te 5s": 1, "the rest": 3}, "shares_within_0.3_eV_of_the_conduction_band_bottom_percent": {"Cu 3d": 67, "O 2p": 25, "Te 5p": 2, "Sm 5d": 1, "the rest": 5}, "shares_of_the_highest_filled_state_percent": {"O 2p": 78, "Cu 3d": 17, "Te 5s": 1, "Sm 5d": 1, "the rest": 3}, "shares_of_the_lowest_empty_state_percent": {"Cu 3d": 67, "O 2p": 24, "Te 5p": 2, "Sm 5d": 1, "the rest": 5}}, "structure": {"cell": {"a": 5.213, "b": 7.943, "c": 8.237, "alpha": 62.33, "beta": 74.12, "gamma": 85.5}, "sites": [["Sm", "2i", 0.0685, 0.2494, 0.5197], ["Cu", "1a", 0, 0, 0], ["Te", "2i", 0.4909, 0.7311, 0.1499], ["S", "2i", 0.2531, 0.7456, 0.754], ["O", "2i", 0.1355, 0.7476, 0.9354], ["O", "2i", 0.1456, 0.5839, 0.745], ["O", "2i", 0.1786, 0.9183, 0.5953], ["O", "2i", 0.2534, 0.9277, 0.1533], ["O", "2i", 0.2602, 0.5623, 0.3849], ["O", "2i", 0.272, 0.1856, 0.7617], ["O", "2i", 0.4542, 0.2602, 0.2809]], "relaxed_in": "r²SCAN+U (U = 3 eV on Cu)", "starting_structure": "a measured one from the Crystallography Open Database"}, "ground_state": {"method": "r²SCAN+U", "program": "our DFT code", "energy_above_hull_meV_per_atom": 0, "magnetic_order_without_4f_moments": "antiferromagnetic"}, "notes_on_the_results": {"notes": ["The remaining notes are on the crystal's structure and ground state.", "The electrons with a U may settle in several states, and this is the lowest that a search found in this cell."]}, "run_times": {"this_property": ["Our DFT code, r²SCAN+U single point with density of states (42 atoms, 48 k-points, 384-point k-mesh for the density of states, spin-polarised): 4.8 min on 16 vCPUs (AMD EPYC)."]}}